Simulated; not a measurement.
{"formula": "MgZnPdO4", "space_group": "Imma", "property": "lattice thermal conductivity", "of": {"temperature_K": 600}, "method": {"name": "the phonons' Boltzmann equation with three-phonon, four-phonon and isotope scattering, and wave-like tunnelling between branches, on forces from r²SCAN", "program": "The DFT code, phono3py 4.13 and FourPhonon 1.3, with our own scripts for the force constants", "known_error": "In our test of r²SCAN near 300 K on 44 crystals that are bonded in three dimensions, it lay typically 13% above single crystals' measured values and 50% above polycrystals', and one in ten was off by a factor of 2."}, "notes": ["The conductivity is a mean over directions, for the perfect lattice as it is at 0 K, whether or not that survives to this temperature.", "The force constants were fitted to the forces in 100 randomly displaced supercells, with Born charges found by perturbation theory with r²SCAN.", "The strongest bonds set the cubic forces' share, which says little of a loosely held atom.", "The carriers' medians are weighted by the heat that each mode carries, and that of the free path needn't be the product of the other two. These medians follow whichever modes still carry the heat, so more scattering can raise them.", "Branches are counted from the lowest at each wavevector.", "The phonons' mesh has 630 wavevectors, and a listed mode's share of the heat is that of all its equivalent wavevectors together. The modes nearest Γ also stand for the longer waves that the mesh misses, so their shares, and those of the lowest frequencies, depend on the mesh.", "Tunnelling between branches is in the conductivity, and is left out of the shares of the heat and of the medians.", "The crystal is taken as perfectly ordered, and any mixing of its elements on one kind of site, as in a solid solution, would usually lower the conductivity, and greatly if their masses differ widely.", "An element's sites are numbered in the order in which the structure lists them.", "Wavevectors q are in the reciprocal axes of the conventional cell.", "The remaining notes are on the crystal's structure and ground state.", "The gap of an oxide of Zn, Cd, In or tetravalent Sn in r²SCAN is often half the real one."], "values": {"conductivity_W_per_m_K": 12, "conductivity_by_axis_W_per_m_K": {"a": 10, "b": 14, "c": 11}, "isotopically_pure_conductivity_W_per_m_K": 12, "conductivity_in_100_nm_grains_W_per_m_K": 6.8, "conductivity_by_axis_within_one_100_nm_grain_W_per_m_K": {"a": 6.9, "b": 8.2, "c": 5.4}, "frequency_below_which_heat_is_carried_in_100_nm_grains_cm-1": {"50%": 92, "90%": 282}, "percent_of_heat_by_the_lowest_three_branches_in_100_nm_grains": 70, "lattice_thermal_diffusivity_mm2_per_s": 3.3, "isochoric_heat_capacity_MJ_per_m3_K": 3.53, "heat_carriers": {"median_free_path_nm": 70, "median_speed_km_per_s": 3.5, "median_lifetime_ps": 15, "percent_of_heat_capacity_that_carries_half_the_heat": 0.6}, "frequency_below_which_heat_is_carried_cm-1": {"50%": 70, "90%": 217}, "percent_of_heat_by_frequency_cm-1": {"0 to 50": 31, "50 to 100": 42, "100 to 150": 11, "150 to 200": 4, "200 to 250": 4, "250 to 300": 2, "300 to 350": 1, "over 350": 4}, "percent_of_heat_by_branch": {"1": 22, "2": 43, "3": 17, "4": 1, "5": 1, "6": 1, "7 to 42": 15}, "modes_that_carry_the_most_heat": [{"branch": 2, "at": "q = (0, 0, 1/5)", "equivalent_wavevectors": 2, "frequency_cm-1": 30, "speed_km_per_s": 3.8, "lifetime_ps": 250, "percent_of_heat": 5.6}, {"branch": 2, "at": "q = (0, 1/7, 0)", "equivalent_wavevectors": 2, "frequency_cm-1": 31, "speed_km_per_s": 3.9, "lifetime_ps": 200, "percent_of_heat": 4.7}, {"branch": 2, "at": "q = (1/9, 0, 1/5)", "equivalent_wavevectors": 4, "frequency_cm-1": 35, "speed_km_per_s": 3.5, "lifetime_ps": 85, "percent_of_heat": 2.6}, {"branch": 3, "at": "q = (1/9, 1/7, 1/5)", "equivalent_wavevectors": 8, "frequency_cm-1": 84, "speed_km_per_s": 6.2, "lifetime_ps": 13, "percent_of_heat": 2.2}, {"branch": 2, "at": "q = (1/9, 1/7, 1/5)", "equivalent_wavevectors": 8, "frequency_cm-1": 49, "speed_km_per_s": 3.8, "lifetime_ps": 33, "percent_of_heat": 2.2}, {"branch": 3, "at": "q = (0, 1/7, 0)", "equivalent_wavevectors": 2, "frequency_cm-1": 58, "speed_km_per_s": 7.2, "lifetime_ps": 26, "percent_of_heat": 2.1}, {"branch": 3, "at": "q = (0, 1/7, 1/5)", "equivalent_wavevectors": 4, "frequency_cm-1": 77, "speed_km_per_s": 6.7, "lifetime_ps": 18, "percent_of_heat": 2.1}, {"branch": 1, "at": "q = (1/9, 1/7, 0)", "equivalent_wavevectors": 4, "frequency_cm-1": 38, "speed_km_per_s": 3.7, "lifetime_ps": 60, "percent_of_heat": 2.0}], "heat_capacity_weighted_anharmonic_linewidth_percent_of_frequency": 1.9, "cubic_forces_at_classical_thermal_displacements_percent_of_harmonic": 22, "four_phonon_percent_of_heat_carrying_phonons_scattering": 11, "tunnelling_percent_of_conductivity": 4}, "structure": {"cell": {"a": 5.909, "b": 6.044, "c": 8.466}, "sites": [["Mg", "4c", 0.25, 0.25, 0.25], ["Zn", "4e", 0, 0.25, 0.6468], ["Pd", "4a", 0, 0, 0], ["O", "8h", 0, 0.0209, 0.2368], ["O", "8i", 0.2274, 0.25, 0.0026]], "relaxed_in": "r²SCAN", "starting_structure": "a calculated one from the Alexandria database"}, "ground_state": {"method": "r²SCAN", "program": "dft", "energy_above_hull_meV_per_atom": 0, "magnetic_order": "none"}, "notes_on_the_results": {"notes": ["The conductivity would be 13% higher without four-phonon scattering, and unchanged in the relaxation-time approximation.", "Our own correction for the longest sound waves, which phono3py's mesh samples poorly, gives 15% of the conductivity.", "The grains' walls are taken to scatter every phonon. The conductivity in grains includes 0.47 W/(m K) of tunnelling, which was calculated again with the walls' scattering added to the modes' widths. The values by axis within one grain include tunnelling.", "Tunnelling isn't calculated again for the mean values without four-phonon scattering and with one isotope of each element, but is held at 0.47 W/(m K).", "By the fitted force constants, the lowest optical mode at Γ is 137 cm⁻¹, moving the atoms mostly along a, with 72% of its kinetic energy on Zn, 11% on O and 11% on Pd; and the lowest mode of the waves that double the cell, at q = (1/2, 0, 1/2), is 84 cm⁻¹, with 50% of its kinetic energy on Pd, 23% on O (12% on O2 and 11% on O1) and 22% on Zn. A mode can be low because its atoms are heavy, so these shares needn't show which atom is held most loosely.", "A separate calculation of its harmonic spectrum, by frozen waves, found no imaginary mode at its own wavevectors."]}, "run_times": {"this_property": ["Drawing of randomly displaced supercells: 2 s on 4 vCPUs (AMD EPYC).", "r²SCAN single point, 82 runs: from 6 s (56 atoms, 9 k-points) to 61 s (70 atoms, 3×3×3 k-mesh) on 16 vCPUs (AMD EPYC), summing to 19 min.", "r²SCAN single point, 22 runs: from 19 s to 24 s (both of those: 42 atoms, 12 k-points) on 4 vCPUs (AMD EPYC), summing to 8.3 min.", "r²SCAN DFPT permittivity and Born charges with their ground state (14 atoms, 144 k-points, further k-points of its own for the field's response): 37 s on 16 vCPUs (AMD EPYC).", "phono3py and FourPhonon, phonon Boltzmann transport with three-phonon scattering and randomly sampled four-phonon processes, after a fit of force constants to given forces (14 atoms, 630 three-phonon q-points): 5.2 min on 16 vCPUs (AMD EPYC).", "Together these used 7.1 vCPU-hours."]}}